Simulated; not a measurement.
{"formula": "Ag4P2S7", "space_group": "C2/c", "property": "relaxed structure and formation energy", "method": {"name": "r²SCAN", "program": "dft", "known_error": "On compounds other than oxides and halides in our tests, it missed measured formation enthalpies by 0.06 eV per atom and volumes by 1.6% on average. Its competing phases and elements may have used any of our builds. Put on one zero, their energies agreed within 0.13 meV per atom in nine of ten, but about one magnetic run in fifty ended in another state."}, "notes": ["A learned potential took the relaxation's first steps, and DFT finished it. No distortion of lower symmetry was looked for, except any that an order of spins or orbitals brings, so the crystal may be unstable against one.", "The hull is built from a list of measured and predicted phases of these elements, in the same method. Most of those were relaxed by a learned potential and then loosely by DFT, which in a few left the potential's cell as it was.", "In our tests the cohesive energies of 22 transition metals missed by 0.4 eV per atom on average, and a compound carries its elements' errors in proportion.", "A label such as Ag1 counts that element's sites, in the structure's order.", "The formation energy is relative to fcc Ag, black P (measured enthalpies usually start from red P or else from white P, which lies higher) and orthorhombic S₈.", "Our list of phases has no other structure of this formula, so none was compared.", "r²SCAN puts Cu's and Ag's filled d levels too high, so such a compound's gap is typically 0.6 to 1.1 eV too narrow, and can close."], "structure": {"cell": {"a": 10.881, "b": 6.547, "c": 16.333, "beta": 106.73}, "sites": [["Ag", "8f", 0.0394, 0.2153, 0.0538], ["Ag", "8f", 0.2421, 0.2084, 0.662], ["P", "8f", 0.1088, 0.1779, 0.8567], ["S", "4e", 0, -0.0024, 0.25], ["S", "8f", 0.0047, 0.3654, 0.5993], ["S", "8f", 0.1731, 0.064, 0.4359], ["S", "8f", 0.2439, 0.1786, 0.1766]], "relaxed_in": "r²SCAN", "before_relaxation": {"source": "a measured one from the Crystallography Open Database", "space_group": "C2/c", "cell": {"a": 10.778, "b": 6.534, "c": 16.211, "beta": 106.8}, "sites": [["Ag", "8f", 0.0395, 0.2189, 0.0523], ["Ag", "8f", 0.2452, 0.1994, 0.6587], ["P", "8f", 0.1087, 0.175, 0.8559], ["S", "4e", 0, 0.0035, 0.25], ["S", "8f", 0.0063, 0.3669, 0.6026], ["S", "8f", 0.1744, 0.0603, 0.4387], ["S", "8f", 0.2436, 0.1832, 0.1781]]}}, "values": {"formation_energy_eV_per_atom": -0.259, "energy_above_hull_meV_per_atom": 0, "cohesive_energy_eV_per_atom": 3.25, "band_gap_eV": 2.19, "gap_is_direct": false, "least_direct_gap_eV": 2.2, "density_g_per_cm3": 4.28, "volume_Å3_per_atom": 21.43, "magnetic_order": "none", "dimensions_of_bonding": 3, "is_polar": false, "nearest_neighbours_Å": {"P–S": 2.01, "Ag–S": 2.54}, "neighbours": {"Ag1": "5 S (4 at 2.54 to 2.90 and 1 at 3.28 Å) and 1 Ag at 3.30 Å [1 more S at 3.64 Å]", "Ag2": "5 S (4 at 2.54 to 2.70 and 1 at 3.37 Å) [2 more S at 3.61 to 3.67 Å]", "P": "4 S at 2.01 to 2.14 Å", "S1": "2 P at 2.14 Å (115° apart) and 2 Ag at 3.37 Å", "S2 and S4": "1 P at 2.01 to 2.06 Å and 3 Ag at 2.54 to 2.90 Å", "S3": "1 P at 2.04 Å and 3 Ag (1 at 2.54, 1 at 2.57 and 1 at 3.28 Å)"}, "shortest_distances_of_other_pairs_Å": {"Ag–P": 3.52}, "lowest_mixture_of_other_formulas": [{"formula": "Ag3PS4", "space_group": "Pmn2_1", "share_of_atoms": 0.821, "formation_energy_eV_per_atom": -0.266, "structure_is_from": "the Materials Project"}, {"formula": "P4S10", "space_group": "P-1", "share_of_atoms": 0.179, "formation_energy_eV_per_atom": -0.221, "structure_is_from": "the Materials Project"}], "energy_above_that_mixture_meV_per_atom": -2}, "measured": ["Measured at an unlisted temperature: a = 10.778 Å, b = 6.534 Å, c = 16.211 Å and β = 106.80° (Toffoli et al., Acta Crystallographica B, 1977; COD 2105372). The relaxed volume is 2.0% larger. In the measured cell, the relaxed fractional coordinates put every atom within 0.10 Å of its measured place.", "Measured: density 4.36 g/cm³ (monoclinic, X-ray density, X-ray diffraction).", "Measured: volume 21.02 Å³/atom (diffraction)."], "notes_on_the_results": {"notes": ["Through its 5 S, Ag1 shares edges with 2 Ag and 1 P, and corners with 6 Ag (Ag–S–Ag 92 to 175°) and 3 P. Through its 5 S, Ag2 shares an edge with 1 P, and corners with 9 Ag (Ag–S–Ag 92 to 175°) and 4 P. Through its 4 S, P shares edges with 2 Ag, and corners with 7 Ag and 1 P (P–S–P 115°).", "No moments survive from a start with parallel spins.", "The band gap is indirect, from the zone-boundary point k = (1, 0, 0) to a point near k = (0.86, 0, 0.06). At their nearest, the two edges' k-points lie 0.08 Å⁻¹ apart. The least direct gap lies at the zone-boundary point k = (1, 0, 0). Here k is in the reciprocal axes of the conventional cell."]}, "run_times": {"relaxation_and_ground_state": ["r²SCAN single point (26 atoms, 15 k-points, spin-polarised): 14 s on 4 vCPUs (AMD EPYC).", "r²SCAN single point (26 atoms, 72 k-points): 13 s on 16 vCPUs (Intel Xeon).", "r²SCAN relaxation (26 atoms, 15 k-points, 7 steps): 12 s on 16 vCPUs (AMD EPYC).", "r²SCAN single point with band energies, 3 runs (26 atoms, 15 k-points): from 6 s (bands at 10 k-points) to 12 s (bands at 50 k-points) on 16 vCPUs (AMD EPYC), summing to 24 s.", "Together these used 14 vCPU-minutes."]}}